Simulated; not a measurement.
{"formula": "MgScInTe3", "space_group": "Cmcm", "property": "spin–orbit splittings at the band edges", "method": {"name": "r²SCAN with spin–orbit coupling", "program": "dft", "known_error": "In our tests on 11 semiconductors with no atom heavier than tellurium, r²SCAN's split-off energies were typically 5% under the measured ones (in Carrier and Wei, arXiv:cond-mat/0403409), while its gaps are usually too narrow, and its spin splittings have had only one test against measurement (Sakano et al., arXiv:1205.3005)."}, "notes": ["The bands, and so the gap, were made self-consistent with spin–orbit coupling, with no atom moved.", "The crystal has an inversion, which with time reversal keeps every level twofold, so no band's spins are split.", "Coordinates of k are in the reciprocal axes of the conventional cell.", "The remaining notes are on the crystal's structure and ground state.", "Without spin–orbit coupling, a narrow gap in r²SCAN+rVV10 of a compound of Sb, Te, Hg or Tl can be too wide as well as too narrow."], "values": {"r²SCAN_gap_without_the_coupling_eV": 0.95, "r²SCAN_gap_with_the_coupling_eV": 0.86, "valence_top_at": "near k = (0, 0.5, 0.17)", "conduction_bottom_at": "zone-boundary point k = (0.5, 0.5, 0)", "valence_spin_splitting_meV": 0, "valence_spin_splitting_coefficient_α_eV_Å": 0, "conduction_spin_splitting_meV": 0, "conduction_spin_splitting_coefficient_α_eV_Å": 0}, "structure": {"cell": {"a": 4.305, "b": 14.837, "c": 11.296}, "sites": [["Mg", "4c", 0, 0.4584, 0.25], ["Sc", "4a", 0, 0, 0], ["In", "4c", 0, 0.7505, 0.25], ["Te", "4c", 0, 0.0749, 0.25], ["Te", "8f", 0, 0.3652, 0.043]], "relaxed_in": "r²SCAN+rVV10", "starting_structure": "a calculated one from the Open Quantum Materials Database"}, "ground_state": {"method": "r²SCAN+rVV10", "program": "dft", "energy_above_hull_meV_per_atom": 79, "magnetic_order": "none"}, "notes_on_the_results": {"notes": ["Without the coupling, neither edge is a threefold level that lies clear of the other bands, so no split-off energy is given."]}, "run_times": {"this_property": ["r²SCAN single point, 2 runs (12 atoms): 10 s (24 k-points) and 16 s (120 k-points) on 4 vCPUs (AMD EPYC).", "r²SCAN single point with band energies (12 atoms, 24 k-points, bands at 57 k-points): 11 s on 16 vCPUs (AMD EPYC).", "r²SCAN single point with band energies, 3 runs (12 atoms, 24 k-points): from 11 s (bands at 10 k-points) to 15 s (bands at 30 k-points) on 4 vCPUs (AMD EPYC), summing to 40 s.", "r²SCAN+SOC single point with band energies (12 atoms, 24 k-points, with a search for the band edges over many further k-points): 18 s on 16 vCPUs (AMD EPYC).", "Together these used 12 vCPU-minutes."]}}